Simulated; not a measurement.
{"series": "A free film of cubic (fluorite, Fm-3m) CeO2 with (111) faces, 5 layers of cations thick, at its crystal's own lattice, with both faces ended alike", "what_changes": "the ending", "about": "These values are gathered from the members' own records, and the series may have further members that aren't given here. A pair of members is compared in the methods that have both. The methods disagree on it if two put it in opposite orders, each by more than any stated margin, and it's otherwise too close to tell if one is within that margin. Signs are counted likewise. A percentage is null where the mean size is within the margin. Agreement between methods doesn't show that they're right.", "quantities": [{"quantity": "the film's gap, in eV", "methods_and_checks": [{"for": ["bare"], "about": "Single points, in VASP unless another code is named, on r²SCAN+rVV10 structures that the learned potential PET-MAD searched, at 0 K with static nuclei. One-shot HSE06 is HSE06's energy and levels on r²SCAN+rVV10's orbitals, without self-consistency. The crystals' ionisation energies in HSE06, one-shot or self-consistent, against 9 from photoemission on oxides and GaN: 7% off on average (our mark is 10%), and 3 are too large in size; the changes between them are 71% off (mark 50%), and 24 of 27 go the right way. This missed our marks. A search with twice the effort, from another seed, found a lower form, by over 0.02 J/m², in 0 of 40 bare films that keep their phase. The largest gain was 0.00 J/m², or 0% of their mean surface energy. The records give the forms so found, but a film with no such start may have missed as much. One-shot gaps are wider than self-consistent ones by 10% in TiO2, 32% in CeO2, and within 5% of them in our other compounds that had both."}, {"for": ["1 × (H2O taken up) on each face", "3 × (H2O taken up) on each face", "5 × (H2O taken up) on each face", "7 × (H2O taken up) on each face", "3 × (HF taken up) on each face", "5 × (HF taken up) on each face", "3 × (HCl taken up) on each face", "1 × (NH3 taken up) on each face", "3 × (NH3 taken up) on each face", "3 × (O replaced by NH) on each face"], "about": "Single points, in VASP unless another code is named, on r²SCAN+rVV10 structures that the learned potential PET-MAD searched, at 0 K with static nuclei. One-shot HSE06 is HSE06's energy and levels on r²SCAN+rVV10's orbitals, without self-consistency. The crystals' ionisation energies in HSE06, one-shot or self-consistent, against 9 from photoemission on oxides and GaN: 7% off on average (our mark is 10%), and 3 are too large in size; the changes between them are 71% off (mark 50%), and 24 of 27 go the right way. This missed our marks. A search with twice the effort, from another seed, found a lower form, by over 0.02 J/m², in 3 of 34 films with an ending or moved ions that keep their phase. The largest gain was 0.09 J/m², or 8% of their mean surface energy. The records give the forms so found, but a film with no such start may have missed as much. With hydrogen on the faces, the levels depend on which of several nearly tied arrangements is lowest. In 33 of our first 94 watered films with several forms, those within 0.1 eV of each other differed by over 0.5 eV in the vacuum's step, and by up to 1.9 eV, or 30% of an ionisation energy. One-shot gaps are wider than self-consistent ones by 10% in TiO2, 32% in CeO2, and within 5% of them in our other compounds that had both."}, {"for": ["1 × (O replaced by 2 F) on each face", "3 × (O replaced by 2 F) on each face", "1 × (O replaced by 2 Cl) on each face", "1 × (3 O replaced by 2 N) on each face", "2 × (O added as a peroxide) on each face"], "about": "Single points, in VASP unless another code is named, on r²SCAN+rVV10 structures that the learned potential PET-MAD searched, at 0 K with static nuclei. One-shot HSE06 is HSE06's energy and levels on r²SCAN+rVV10's orbitals, without self-consistency. The crystals' ionisation energies in HSE06, one-shot or self-consistent, against 9 from photoemission on oxides and GaN: 7% off on average (our mark is 10%), and 3 are too large in size; the changes between them are 71% off (mark 50%), and 24 of 27 go the right way. This missed our marks. A search with twice the effort, from another seed, found a lower form, by over 0.02 J/m², in 3 of 34 films with an ending or moved ions that keep their phase. The largest gain was 0.09 J/m², or 8% of their mean surface energy. The records give the forms so found, but a film with no such start may have missed as much. One-shot gaps are wider than self-consistent ones by 10% in TiO2, 32% in CeO2, and within 5% of them in our other compounds that had both."}], "members": [{"member": "bare", "r²SCAN+rVV10": 2.14, "one-shot HSE06": 4.41}, {"member": "1 × (H2O taken up) on each face", "r²SCAN+rVV10": 2.13, "one-shot HSE06": 4.42}, {"member": "3 × (H2O taken up) on each face", "r²SCAN+rVV10": 2.1, "one-shot HSE06": 4.4}, {"member": "5 × (H2O taken up) on each face", "note": "Some of its molecules are on no cation, and its levels depend on how those are turned, so they aren't compared."}, {"member": "7 × (H2O taken up) on each face", "note": "Some of its molecules are on no cation, and its levels depend on how those are turned, so they aren't compared."}, {"member": "3 × (HF taken up) on each face", "r²SCAN+rVV10": 2.16, "one-shot HSE06": 4.46}, {"member": "5 × (HF taken up) on each face", "note": "Some of its molecules are on no cation, and its levels depend on how those are turned, so they aren't compared."}, {"member": "3 × (HCl taken up) on each face", "r²SCAN+rVV10": 1.51, "one-shot HSE06": 3.83}, {"member": "1 × (NH3 taken up) on each face", "r²SCAN+rVV10": 2.13, "one-shot HSE06": 4.4}, {"member": "3 × (NH3 taken up) on each face", "note": "Some of its molecules are on no cation, and its levels depend on how those are turned, so they aren't compared."}, {"member": "1 × (O replaced by 2 F) on each face", "r²SCAN+rVV10": 2.08, "one-shot HSE06": 4.37}, {"member": "3 × (O replaced by 2 F) on each face", "r²SCAN+rVV10": 1.67, "one-shot HSE06": 4.05}, {"member": "1 × (O replaced by 2 Cl) on each face", "r²SCAN+rVV10": 1.72, "one-shot HSE06": 3.97}, {"member": "3 × (O replaced by NH) on each face", "r²SCAN+rVV10": 1.61, "one-shot HSE06": 3.78}, {"member": "1 × (3 O replaced by 2 N) on each face", "r²SCAN+rVV10": 1.81, "one-shot HSE06": 3.9}, {"member": "2 × (O added as a peroxide) on each face", "r²SCAN+rVV10": 1.51, "one-shot HSE06": 3.88}], "agreement": {"margin": 0.05, "one-shot HSE06 against r²SCAN+rVV10": {"on_each_member's_sign": {"agree": 12, "disagree": 0}, "on_each_pair's_order": {"agree": 46, "disagree": 3, "too_close_to_tell": 17}, "mean_difference": 2.27, "mean_absolute_difference_as_percent_of_the_mean_size": 121.0, "mean_absolute_difference_in_changes_between_members_as_percent_of_their_mean_size": 28.4}}}, {"quantity": "the crystal's ionisation energy through the film's faces, as their mean, in eV", "methods_and_checks": [{"for": ["bare"], "about": "Single points, in VASP unless another code is named, on r²SCAN+rVV10 structures that the learned potential PET-MAD searched, at 0 K with static nuclei. One-shot HSE06 is HSE06's energy and levels on r²SCAN+rVV10's orbitals, without self-consistency. The crystals' ionisation energies in HSE06, one-shot or self-consistent, against 9 from photoemission on oxides and GaN: 7% off on average (our mark is 10%), and 3 are too large in size; the changes between them are 71% off (mark 50%), and 24 of 27 go the right way. This missed our marks. A search with twice the effort, from another seed, found a lower form, by over 0.02 J/m², in 0 of 40 bare films that keep their phase. The largest gain was 0.00 J/m², or 0% of their mean surface energy. The records give the forms so found, but a film with no such start may have missed as much. One-shot gaps are wider than self-consistent ones by 10% in TiO2, 32% in CeO2, and within 5% of them in our other compounds that had both."}, {"for": ["1 × (H2O taken up) on each face", "3 × (H2O taken up) on each face", "5 × (H2O taken up) on each face", "7 × (H2O taken up) on each face", "3 × (HF taken up) on each face", "5 × (HF taken up) on each face", "3 × (HCl taken up) on each face", "1 × (NH3 taken up) on each face", "3 × (NH3 taken up) on each face", "3 × (O replaced by NH) on each face"], "about": "Single points, in VASP unless another code is named, on r²SCAN+rVV10 structures that the learned potential PET-MAD searched, at 0 K with static nuclei. One-shot HSE06 is HSE06's energy and levels on r²SCAN+rVV10's orbitals, without self-consistency. The crystals' ionisation energies in HSE06, one-shot or self-consistent, against 9 from photoemission on oxides and GaN: 7% off on average (our mark is 10%), and 3 are too large in size; the changes between them are 71% off (mark 50%), and 24 of 27 go the right way. This missed our marks. A search with twice the effort, from another seed, found a lower form, by over 0.02 J/m², in 3 of 34 films with an ending or moved ions that keep their phase. The largest gain was 0.09 J/m², or 8% of their mean surface energy. The records give the forms so found, but a film with no such start may have missed as much. With hydrogen on the faces, the levels depend on which of several nearly tied arrangements is lowest. In 33 of our first 94 watered films with several forms, those within 0.1 eV of each other differed by over 0.5 eV in the vacuum's step, and by up to 1.9 eV, or 30% of an ionisation energy. One-shot gaps are wider than self-consistent ones by 10% in TiO2, 32% in CeO2, and within 5% of them in our other compounds that had both."}, {"for": ["1 × (O replaced by 2 F) on each face", "3 × (O replaced by 2 F) on each face", "1 × (O replaced by 2 Cl) on each face", "1 × (3 O replaced by 2 N) on each face", "2 × (O added as a peroxide) on each face"], "about": "Single points, in VASP unless another code is named, on r²SCAN+rVV10 structures that the learned potential PET-MAD searched, at 0 K with static nuclei. One-shot HSE06 is HSE06's energy and levels on r²SCAN+rVV10's orbitals, without self-consistency. The crystals' ionisation energies in HSE06, one-shot or self-consistent, against 9 from photoemission on oxides and GaN: 7% off on average (our mark is 10%), and 3 are too large in size; the changes between them are 71% off (mark 50%), and 24 of 27 go the right way. This missed our marks. A search with twice the effort, from another seed, found a lower form, by over 0.02 J/m², in 3 of 34 films with an ending or moved ions that keep their phase. The largest gain was 0.09 J/m², or 8% of their mean surface energy. The records give the forms so found, but a film with no such start may have missed as much. One-shot gaps are wider than self-consistent ones by 10% in TiO2, 32% in CeO2, and within 5% of them in our other compounds that had both."}], "members": [{"member": "bare", "r²SCAN+rVV10": 6.67, "one-shot HSE06": 7.21}, {"member": "1 × (H2O taken up) on each face", "r²SCAN+rVV10": 6.72, "one-shot HSE06": 7.27}, {"member": "3 × (H2O taken up) on each face", "r²SCAN+rVV10": 6.41, "one-shot HSE06": 6.95}, {"member": "5 × (H2O taken up) on each face", "note": "Some of its molecules are on no cation, and its levels depend on how those are turned, so they aren't compared."}, {"member": "7 × (H2O taken up) on each face", "note": "Some of its molecules are on no cation, and its levels depend on how those are turned, so they aren't compared."}, {"member": "3 × (HF taken up) on each face", "r²SCAN+rVV10": 7.95, "one-shot HSE06": 8.5}, {"member": "5 × (HF taken up) on each face", "note": "Some of its molecules are on no cation, and its levels depend on how those are turned, so they aren't compared."}, {"member": "3 × (HCl taken up) on each face", "r²SCAN+rVV10": 8.42, "one-shot HSE06": 8.97}, {"member": "1 × (NH3 taken up) on each face", "r²SCAN+rVV10": 5.44, "one-shot HSE06": 5.99}, {"member": "3 × (NH3 taken up) on each face", "note": "Some of its molecules are on no cation, and its levels depend on how those are turned, so they aren't compared."}, {"member": "1 × (O replaced by 2 F) on each face", "r²SCAN+rVV10": 7.83, "one-shot HSE06": 8.37}, {"member": "3 × (O replaced by 2 F) on each face", "r²SCAN+rVV10": 7.71, "one-shot HSE06": 8.24}, {"member": "1 × (O replaced by 2 Cl) on each face", "r²SCAN+rVV10": 8.09, "one-shot HSE06": 8.64}, {"member": "3 × (O replaced by NH) on each face", "r²SCAN+rVV10": 5.78, "one-shot HSE06": 6.34}, {"member": "1 × (3 O replaced by 2 N) on each face", "r²SCAN+rVV10": 5.72, "one-shot HSE06": 6.25}, {"member": "2 × (O added as a peroxide) on each face", "r²SCAN+rVV10": 7.47, "one-shot HSE06": 8.02}], "agreement": {"margin": 0.05, "one-shot HSE06 against r²SCAN+rVV10": {"on_each_member's_sign": {"agree": 12, "disagree": 0}, "on_each_pair's_order": {"agree": 65, "disagree": 0, "too_close_to_tell": 1}, "mean_difference": 0.545, "mean_absolute_difference_as_percent_of_the_mean_size": 7.8, "mean_absolute_difference_in_changes_between_members_as_percent_of_their_mean_size": 0.8}}}, {"quantity": "the mean surface stress, in N/m", "methods_and_checks": [{"for": ["bare"], "about": "Single points, in VASP unless another code is named, on r²SCAN+rVV10 structures that the learned potential PET-MAD searched, at 0 K with static nuclei. One-shot HSE06 is HSE06's energy and levels on r²SCAN+rVV10's orbitals, without self-consistency. It hasn't been checked against measurements. A search with twice the effort, from another seed, found a lower form, by over 0.02 J/m², in 0 of 40 bare films that keep their phase. The largest gain was 0.00 J/m², or 0% of their mean surface energy. The records give the forms so found, but a film with no such start may have missed as much."}, {"for": ["1 × (H2O taken up) on each face", "3 × (H2O taken up) on each face", "5 × (H2O taken up) on each face", "7 × (H2O taken up) on each face", "3 × (HF taken up) on each face", "5 × (HF taken up) on each face", "3 × (HCl taken up) on each face", "1 × (NH3 taken up) on each face", "3 × (NH3 taken up) on each face", "1 × (O replaced by 2 F) on each face", "3 × (O replaced by 2 F) on each face", "1 × (O replaced by 2 Cl) on each face", "3 × (O replaced by NH) on each face", "1 × (3 O replaced by 2 N) on each face", "2 × (O added as a peroxide) on each face"], "about": "Single points, in VASP unless another code is named, on r²SCAN+rVV10 structures that the learned potential PET-MAD searched, at 0 K with static nuclei. One-shot HSE06 is HSE06's energy and levels on r²SCAN+rVV10's orbitals, without self-consistency. It hasn't been checked against measurements. A search with twice the effort, from another seed, found a lower form, by over 0.02 J/m², in 3 of 34 films with an ending or moved ions that keep their phase. The largest gain was 0.09 J/m², or 8% of their mean surface energy. The records give the forms so found, but a film with no such start may have missed as much."}], "members": [{"member": "bare", "r²SCAN+rVV10": 3.57}, {"member": "1 × (H2O taken up) on each face", "r²SCAN+rVV10": 3.28}, {"member": "3 × (H2O taken up) on each face", "r²SCAN+rVV10": 1.11}, {"member": "5 × (H2O taken up) on each face", "note": "Some of its molecules are on no cation, and its levels depend on how those are turned, so they aren't compared.", "r²SCAN+rVV10": 0.49}, {"member": "7 × (H2O taken up) on each face", "note": "Some of its molecules are on no cation, and its levels depend on how those are turned, so they aren't compared.", "r²SCAN+rVV10": -0.3}, {"member": "3 × (HF taken up) on each face", "r²SCAN+rVV10": -0.43}, {"member": "5 × (HF taken up) on each face", "note": "Some of its molecules are on no cation, and its levels depend on how those are turned, so they aren't compared.", "r²SCAN+rVV10": -1.31}, {"member": "3 × (HCl taken up) on each face", "r²SCAN+rVV10": -2.44}, {"member": "1 × (NH3 taken up) on each face", "r²SCAN+rVV10": 3.47}, {"member": "3 × (NH3 taken up) on each face", "note": "Some of its molecules are on no cation, and its levels depend on how those are turned, so they aren't compared.", "r²SCAN+rVV10": 2.97}, {"member": "1 × (O replaced by 2 F) on each face", "r²SCAN+rVV10": 1.36}, {"member": "3 × (O replaced by 2 F) on each face", "r²SCAN+rVV10": -0.19}, {"member": "1 × (O replaced by 2 Cl) on each face", "r²SCAN+rVV10": 0.02}, {"member": "3 × (O replaced by NH) on each face", "r²SCAN+rVV10": 2.45}, {"member": "1 × (3 O replaced by 2 N) on each face", "r²SCAN+rVV10": 0.57}, {"member": "2 × (O added as a peroxide) on each face", "r²SCAN+rVV10": 1.99}]}, {"quantity": "the mean surface energy of its two faces, against free H2O at 0 K, in J/m²", "methods_and_checks": ["Single points, in VASP unless another code is named, on r²SCAN+rVV10 structures that the learned potential PET-MAD searched, at 0 K with static nuclei. One-shot HSE06 is HSE06's energy and levels on r²SCAN+rVV10's orbitals, without self-consistency. r²SCAN+rVV10's adsorption energies of water, with no vibrations, against 10 heats measured on oxides' powders: 39% off on average (our mark is 25%), and 10 are too large in size; the changes between them are 59% off (mark 50%), and 26 of 33 go the right way. This missed our marks. r²SCAN+rVV10's adsorption energies of water and ammonia, with no vibrations, against 6 from thermal desorption off single faces of TiO2 and MgO: 24% off on average (our mark is 25%), and 5 are too large in size; the changes between them are 40% off (mark 50%), and 6 of 6 go the right way. This met our marks. r²SCAN+rVV10's surface energies with water, against 7 measured on powders: 62% off on average (our mark is 25%), and 0 are too large in size; the changes between them are 92% off (mark 50%), and 13 of 17 go the right way. This missed our marks. A search with twice the effort, from another seed, found a lower form, by over 0.02 J/m², in 3 of 34 films with an ending or moved ions that keep their phase. The largest gain was 0.09 J/m², or 8% of their mean surface energy. The records give the forms so found, but a film with no such start may have missed as much."], "members": [{"member": "1 × (H2O taken up) on each face", "r²SCAN+rVV10": 0.832, "r²SCAN": 0.654, "PBEsol": 0.634, "LDA": 0.744, "one-shot HSE06": 0.648}, {"member": "3 × (H2O taken up) on each face", "r²SCAN+rVV10": 0.294, "r²SCAN": 0.199, "PBEsol": 0.183, "LDA": 0.077, "one-shot HSE06": 0.242}, {"member": "5 × (H2O taken up) on each face", "note": "Some of its molecules are on no cation, and its levels depend on how those are turned, so they aren't compared.", "r²SCAN+rVV10": -0.297, "r²SCAN": -0.309, "PBEsol": -0.369, "LDA": -0.722, "one-shot HSE06": -0.18}, {"member": "7 × (H2O taken up) on each face", "note": "Some of its molecules are on no cation, and its levels depend on how those are turned, so they aren't compared.", "r²SCAN+rVV10": -0.748, "r²SCAN": -0.698, "PBEsol": -0.816, "LDA": -1.369, "one-shot HSE06": -0.528}], "agreement": {"margin": 0.02, "all methods": {"on_each_member's_sign": {"agree": 4, "disagree": 0}, "on_each_pair's_order": {"agree": 6, "disagree": 0}}, "r²SCAN against r²SCAN+rVV10": {"on_each_member's_sign": {"agree": 4, "disagree": 0}, "on_each_pair's_order": {"agree": 6, "disagree": 0}, "mean_difference": -0.0587, "mean_absolute_difference_as_percent_of_the_mean_size": 15.4, "mean_absolute_difference_in_changes_between_members_as_percent_of_their_mean_size": 14.4}, "PBEsol against r²SCAN+rVV10": {"on_each_member's_sign": {"agree": 4, "disagree": 0}, "on_each_pair's_order": {"agree": 6, "disagree": 0}, "mean_difference": -0.112, "mean_absolute_difference_as_percent_of_the_mean_size": 20.7, "mean_absolute_difference_in_changes_between_members_as_percent_of_their_mean_size": 8.0}, "LDA against r²SCAN+rVV10": {"on_each_member's_sign": {"agree": 4, "disagree": 0}, "on_each_pair's_order": {"agree": 6, "disagree": 0}, "mean_difference": -0.338, "mean_absolute_difference_as_percent_of_the_mean_size": 62.2, "mean_absolute_difference_in_changes_between_members_as_percent_of_their_mean_size": 33.9}, "one-shot HSE06 against r²SCAN+rVV10": {"on_each_member's_sign": {"agree": 4, "disagree": 0}, "on_each_pair's_order": {"agree": 6, "disagree": 0}, "mean_difference": 0.0253, "mean_absolute_difference_as_percent_of_the_mean_size": 26.4, "mean_absolute_difference_in_changes_between_members_as_percent_of_their_mean_size": 25.9}}}, {"quantity": "the film's energy over the compound's usual crystal, against free H2O at 0 K, in meV per cation", "methods_and_checks": ["Single points, in VASP unless another code is named, on r²SCAN+rVV10 structures that the learned potential PET-MAD searched, at 0 K with static nuclei. One-shot HSE06 is HSE06's energy and levels on r²SCAN+rVV10's orbitals, without self-consistency. r²SCAN+rVV10's adsorption energies of water, with no vibrations, against 10 heats measured on oxides' powders: 39% off on average (our mark is 25%), and 10 are too large in size; the changes between them are 59% off (mark 50%), and 26 of 33 go the right way. This missed our marks. r²SCAN+rVV10's adsorption energies of water and ammonia, with no vibrations, against 6 from thermal desorption off single faces of TiO2 and MgO: 24% off on average (our mark is 25%), and 5 are too large in size; the changes between them are 40% off (mark 50%), and 6 of 6 go the right way. This met our marks. r²SCAN+rVV10's surface energies with water, against 7 measured on powders: 62% off on average (our mark is 25%), and 0 are too large in size; the changes between them are 92% off (mark 50%), and 13 of 17 go the right way. This missed our marks. A search with twice the effort, from another seed, found a lower form, by over 0.02 J/m², in 3 of 34 films with an ending or moved ions that keep their phase. The largest gain was 0.09 J/m², or 8% of their mean surface energy. The records give the forms so found, but a film with no such start may have missed as much."], "members": [{"member": "1 × (H2O taken up) on each face", "r²SCAN+rVV10": 265.0, "r²SCAN": 208.1, "PBEsol": 201.8, "LDA": 236.9, "one-shot HSE06": 206.4}, {"member": "3 × (H2O taken up) on each face", "r²SCAN+rVV10": 93.7, "r²SCAN": 63.3, "PBEsol": 58.2, "LDA": 24.4, "one-shot HSE06": 77.2}, {"member": "5 × (H2O taken up) on each face", "note": "Some of its molecules are on no cation, and its levels depend on how those are turned, so they aren't compared.", "r²SCAN+rVV10": -94.7, "r²SCAN": -98.4, "PBEsol": -117.5, "LDA": -229.7, "one-shot HSE06": -57.3}, {"member": "7 × (H2O taken up) on each face", "note": "Some of its molecules are on no cation, and its levels depend on how those are turned, so they aren't compared.", "r²SCAN+rVV10": -238.1, "r²SCAN": -222.3, "PBEsol": -259.6, "LDA": -435.9, "one-shot HSE06": -168.1}], "agreement": {"margin": 3.0, "all methods": {"on_each_member's_sign": {"agree": 4, "disagree": 0}, "on_each_pair's_order": {"agree": 6, "disagree": 0}}, "r²SCAN against r²SCAN+rVV10": {"on_each_member's_sign": {"agree": 4, "disagree": 0}, "on_each_pair's_order": {"agree": 6, "disagree": 0}, "mean_difference": -18.8, "mean_absolute_difference_as_percent_of_the_mean_size": 15.4, "mean_absolute_difference_in_changes_between_members_as_percent_of_their_mean_size": 14.4}, "PBEsol against r²SCAN+rVV10": {"on_each_member's_sign": {"agree": 4, "disagree": 0}, "on_each_pair's_order": {"agree": 6, "disagree": 0}, "mean_difference": -35.8, "mean_absolute_difference_as_percent_of_the_mean_size": 20.7, "mean_absolute_difference_in_changes_between_members_as_percent_of_their_mean_size": 8.1}, "LDA against r²SCAN+rVV10": {"on_each_member's_sign": {"agree": 4, "disagree": 0}, "on_each_pair's_order": {"agree": 6, "disagree": 0}, "mean_difference": -108.0, "mean_absolute_difference_as_percent_of_the_mean_size": 62.2, "mean_absolute_difference_in_changes_between_members_as_percent_of_their_mean_size": 33.9}, "one-shot HSE06 against r²SCAN+rVV10": {"on_each_member's_sign": {"agree": 4, "disagree": 0}, "on_each_pair's_order": {"agree": 6, "disagree": 0}, "mean_difference": 8.08, "mean_absolute_difference_as_percent_of_the_mean_size": 26.4, "mean_absolute_difference_in_changes_between_members_as_percent_of_their_mean_size": 25.9}}}, {"quantity": "the energy of the change from the bare film, against free H2O at 0 K, in eV for each (H2O taken up)", "methods_and_checks": ["Single points, in VASP unless another code is named, on r²SCAN+rVV10 structures that the learned potential PET-MAD searched, at 0 K with static nuclei. One-shot HSE06 is HSE06's energy and levels on r²SCAN+rVV10's orbitals, without self-consistency. r²SCAN+rVV10's adsorption energies of water, with no vibrations, against 10 heats measured on oxides' powders: 39% off on average (our mark is 25%), and 10 are too large in size; the changes between them are 59% off (mark 50%), and 26 of 33 go the right way. This missed our marks. r²SCAN+rVV10's adsorption energies of water and ammonia, with no vibrations, against 6 from thermal desorption off single faces of TiO2 and MgO: 24% off on average (our mark is 25%), and 5 are too large in size; the changes between them are 40% off (mark 50%), and 6 of 6 go the right way. This met our marks. r²SCAN+rVV10's surface energies with water, against 7 measured on powders: 62% off on average (our mark is 25%), and 0 are too large in size; the changes between them are 92% off (mark 50%), and 13 of 17 go the right way. This missed our marks. A search with twice the effort, from another seed, found a lower form, by over 0.02 J/m², in 3 of 34 films with an ending or moved ions that keep their phase. The largest gain was 0.09 J/m², or 8% of their mean surface energy. The records give the forms so found, but a film with no such start may have missed as much."], "members": [{"member": "1 × (H2O taken up) on each face", "r²SCAN+rVV10": -0.709, "r²SCAN": -0.602, "PBEsol": -0.614, "LDA": -0.876, "one-shot HSE06": -0.492}, {"member": "3 × (H2O taken up) on each face", "r²SCAN+rVV10": -0.808, "r²SCAN": -0.683, "PBEsol": -0.683, "LDA": -1.0, "one-shot HSE06": -0.595}, {"member": "5 × (H2O taken up) on each face", "note": "Some of its molecules are on no cation, and its levels depend on how those are turned, so they aren't compared.", "r²SCAN+rVV10": -0.861, "r²SCAN": -0.733, "PBEsol": -0.761, "LDA": -1.108, "one-shot HSE06": -0.626}, {"member": "7 × (H2O taken up) on each face", "note": "Some of its molecules are on no cation, and its levels depend on how those are turned, so they aren't compared.", "r²SCAN+rVV10": -0.82, "r²SCAN": -0.701, "PBEsol": -0.747, "LDA": -1.086, "one-shot HSE06": -0.605}], "agreement": {"margin": 0.03, "all methods": {"on_each_member's_sign": {"agree": 4, "disagree": 0}, "on_each_pair's_order": {"agree": 4, "disagree": 0, "too_close_to_tell": 2}}, "r²SCAN against r²SCAN+rVV10": {"on_each_member's_sign": {"agree": 4, "disagree": 0}, "on_each_pair's_order": {"agree": 5, "disagree": 0, "too_close_to_tell": 1}, "mean_difference": 0.12, "mean_absolute_difference_as_percent_of_the_mean_size": 15.0, "mean_absolute_difference_in_changes_between_members_as_percent_of_their_mean_size": 14.7}, "PBEsol against r²SCAN+rVV10": {"on_each_member's_sign": {"agree": 4, "disagree": 0}, "on_each_pair's_order": {"agree": 4, "disagree": 0, "too_close_to_tell": 2}, "mean_difference": 0.0982, "mean_absolute_difference_as_percent_of_the_mean_size": 12.3, "mean_absolute_difference_in_changes_between_members_as_percent_of_their_mean_size": 34.4}, "LDA against r²SCAN+rVV10": {"on_each_member's_sign": {"agree": 4, "disagree": 0}, "on_each_pair's_order": {"agree": 4, "disagree": 0, "too_close_to_tell": 2}, "mean_difference": -0.218, "mean_absolute_difference_as_percent_of_the_mean_size": 27.3, "mean_absolute_difference_in_changes_between_members_as_percent_of_their_mean_size": 75.2}, "one-shot HSE06 against r²SCAN+rVV10": {"on_each_member's_sign": {"agree": 4, "disagree": 0}, "on_each_pair's_order": {"agree": 4, "disagree": 0, "too_close_to_tell": 2}, "mean_difference": 0.22, "mean_absolute_difference_as_percent_of_the_mean_size": 27.5, "mean_absolute_difference_in_changes_between_members_as_percent_of_their_mean_size": 14.5}}}, {"quantity": "the mean surface energy of its two faces, against free HF at 0 K, in J/m²", "methods_and_checks": ["Single points, in VASP unless another code is named, on r²SCAN+rVV10 structures that the learned potential PET-MAD searched, at 0 K with static nuclei. One-shot HSE06 is HSE06's energy and levels on r²SCAN+rVV10's orbitals, without self-consistency. It hasn't been checked against measurements. A search with twice the effort, from another seed, found a lower form, by over 0.02 J/m², in 3 of 34 films with an ending or moved ions that keep their phase. The largest gain was 0.09 J/m², or 8% of their mean surface energy. The records give the forms so found, but a film with no such start may have missed as much."], "members": [{"member": "3 × (HF taken up) on each face", "r²SCAN+rVV10": -0.22, "r²SCAN": -0.345, "PBEsol": -0.29, "LDA": -0.386, "one-shot HSE06": -0.326}, {"member": "5 × (HF taken up) on each face", "note": "Some of its molecules are on no cation, and its levels depend on how those are turned, so they aren't compared.", "r²SCAN+rVV10": -0.974, "r²SCAN": -1.039, "PBEsol": -1.008, "LDA": -1.326, "one-shot HSE06": -0.934}], "agreement": {"margin": 0.02, "all methods": {"on_each_member's_sign": {"agree": 2, "disagree": 0}, "on_each_pair's_order": {"agree": 1, "disagree": 0}}, "r²SCAN against r²SCAN+rVV10": {"on_each_member's_sign": {"agree": 2, "disagree": 0}, "on_each_pair's_order": {"agree": 1, "disagree": 0}, "mean_difference": -0.095, "mean_absolute_difference_as_percent_of_the_mean_size": 15.9, "mean_absolute_difference_in_changes_between_members_as_percent_of_their_mean_size": 8.0}, "PBEsol against r²SCAN+rVV10": {"on_each_member's_sign": {"agree": 2, "disagree": 0}, "on_each_pair's_order": {"agree": 1, "disagree": 0}, "mean_difference": -0.052, "mean_absolute_difference_as_percent_of_the_mean_size": 8.7, "mean_absolute_difference_in_changes_between_members_as_percent_of_their_mean_size": 4.8}, "LDA against r²SCAN+rVV10": {"on_each_member's_sign": {"agree": 2, "disagree": 0}, "on_each_pair's_order": {"agree": 1, "disagree": 0}, "mean_difference": -0.259, "mean_absolute_difference_as_percent_of_the_mean_size": 43.4, "mean_absolute_difference_in_changes_between_members_as_percent_of_their_mean_size": 24.7}, "one-shot HSE06 against r²SCAN+rVV10": {"on_each_member's_sign": {"agree": 2, "disagree": 0}, "on_each_pair's_order": {"agree": 1, "disagree": 0}, "mean_difference": -0.033, "mean_absolute_difference_as_percent_of_the_mean_size": 12.2, "mean_absolute_difference_in_changes_between_members_as_percent_of_their_mean_size": 19.4}}}, {"quantity": "the film's energy over the compound's usual crystal, against free HF at 0 K, in meV per cation", "methods_and_checks": ["Single points, in VASP unless another code is named, on r²SCAN+rVV10 structures that the learned potential PET-MAD searched, at 0 K with static nuclei. One-shot HSE06 is HSE06's energy and levels on r²SCAN+rVV10's orbitals, without self-consistency. It hasn't been checked against measurements. A search with twice the effort, from another seed, found a lower form, by over 0.02 J/m², in 3 of 34 films with an ending or moved ions that keep their phase. The largest gain was 0.09 J/m², or 8% of their mean surface energy. The records give the forms so found, but a film with no such start may have missed as much."], "members": [{"member": "3 × (HF taken up) on each face", "r²SCAN+rVV10": -70.0, "r²SCAN": -109.7, "PBEsol": -92.2, "LDA": -122.8, "one-shot HSE06": -103.9}, {"member": "5 × (HF taken up) on each face", "note": "Some of its molecules are on no cation, and its levels depend on how those are turned, so they aren't compared.", "r²SCAN+rVV10": -310.0, "r²SCAN": -330.8, "PBEsol": -320.8, "LDA": -422.1, "one-shot HSE06": -297.4}], "agreement": {"margin": 3.0, "all methods": {"on_each_member's_sign": {"agree": 2, "disagree": 0}, "on_each_pair's_order": {"agree": 1, "disagree": 0}}, "r²SCAN against r²SCAN+rVV10": {"on_each_member's_sign": {"agree": 2, "disagree": 0}, "on_each_pair's_order": {"agree": 1, "disagree": 0}, "mean_difference": -30.3, "mean_absolute_difference_as_percent_of_the_mean_size": 15.9, "mean_absolute_difference_in_changes_between_members_as_percent_of_their_mean_size": 7.9}, "PBEsol against r²SCAN+rVV10": {"on_each_member's_sign": {"agree": 2, "disagree": 0}, "on_each_pair's_order": {"agree": 1, "disagree": 0}, "mean_difference": -16.5, "mean_absolute_difference_as_percent_of_the_mean_size": 8.7, "mean_absolute_difference_in_changes_between_members_as_percent_of_their_mean_size": 4.7}, "LDA against r²SCAN+rVV10": {"on_each_member's_sign": {"agree": 2, "disagree": 0}, "on_each_pair's_order": {"agree": 1, "disagree": 0}, "mean_difference": -82.5, "mean_absolute_difference_as_percent_of_the_mean_size": 43.4, "mean_absolute_difference_in_changes_between_members_as_percent_of_their_mean_size": 24.7}, "one-shot HSE06 against r²SCAN+rVV10": {"on_each_member's_sign": {"agree": 2, "disagree": 0}, "on_each_pair's_order": {"agree": 1, "disagree": 0}, "mean_difference": -10.6, "mean_absolute_difference_as_percent_of_the_mean_size": 12.2, "mean_absolute_difference_in_changes_between_members_as_percent_of_their_mean_size": 19.4}}}, {"quantity": "the energy of the change from the bare film, against free HF at 0 K, in eV for each (HF taken up)", "methods_and_checks": ["Single points, in VASP unless another code is named, on r²SCAN+rVV10 structures that the learned potential PET-MAD searched, at 0 K with static nuclei. One-shot HSE06 is HSE06's energy and levels on r²SCAN+rVV10's orbitals, without self-consistency. It hasn't been checked against measurements. A search with twice the effort, from another seed, found a lower form, by over 0.02 J/m², in 3 of 34 films with an ending or moved ions that keep their phase. The largest gain was 0.09 J/m², or 8% of their mean surface energy. The records give the forms so found, but a film with no such start may have missed as much."], "members": [{"member": "3 × (HF taken up) on each face", "r²SCAN+rVV10": -1.353, "r²SCAN": -1.26, "PBEsol": -1.185, "LDA": -1.491, "one-shot HSE06": -1.198}, {"member": "5 × (HF taken up) on each face", "note": "Some of its molecules are on no cation, and its levels depend on how those are turned, so they aren't compared.", "r²SCAN+rVV10": -1.292, "r²SCAN": -1.198, "PBEsol": -1.168, "LDA": -1.493, "one-shot HSE06": -1.106}], "agreement": {"margin": 0.03, "all methods": {"on_each_member's_sign": {"agree": 2, "disagree": 0}, "on_each_pair's_order": {"agree": 0, "disagree": 0, "too_close_to_tell": 1}}, "r²SCAN against r²SCAN+rVV10": {"on_each_member's_sign": {"agree": 2, "disagree": 0}, "on_each_pair's_order": {"agree": 1, "disagree": 0}, "mean_difference": 0.0935, "mean_absolute_difference_as_percent_of_the_mean_size": 7.1, "mean_absolute_difference_in_changes_between_members_as_percent_of_their_mean_size": 1.6}, "PBEsol against r²SCAN+rVV10": {"on_each_member's_sign": {"agree": 2, "disagree": 0}, "on_each_pair's_order": {"agree": 0, "disagree": 0, "too_close_to_tell": 1}, "mean_difference": 0.146, "mean_absolute_difference_as_percent_of_the_mean_size": 11.0, "mean_absolute_difference_in_changes_between_members_as_percent_of_their_mean_size": 72.1}, "LDA against r²SCAN+rVV10": {"on_each_member's_sign": {"agree": 2, "disagree": 0}, "on_each_pair's_order": {"agree": 0, "disagree": 0, "too_close_to_tell": 1}, "mean_difference": -0.17, "mean_absolute_difference_as_percent_of_the_mean_size": 12.8, "mean_absolute_difference_in_changes_between_members_as_percent_of_their_mean_size": 103.3}, "one-shot HSE06 against r²SCAN+rVV10": {"on_each_member's_sign": {"agree": 2, "disagree": 0}, "on_each_pair's_order": {"agree": 1, "disagree": 0}, "mean_difference": 0.17, "mean_absolute_difference_as_percent_of_the_mean_size": 12.9, "mean_absolute_difference_in_changes_between_members_as_percent_of_their_mean_size": 50.8}}}, {"quantity": "the mean surface energy of its two faces, against free NH3 at 0 K, in J/m²", "methods_and_checks": ["Single points, in VASP unless another code is named, on r²SCAN+rVV10 structures that the learned potential PET-MAD searched, at 0 K with static nuclei. One-shot HSE06 is HSE06's energy and levels on r²SCAN+rVV10's orbitals, without self-consistency. r²SCAN+rVV10's adsorption energies of water, with no vibrations, against 10 heats measured on oxides' powders: 39% off on average (our mark is 25%), and 10 are too large in size; the changes between them are 59% off (mark 50%), and 26 of 33 go the right way. This missed our marks. r²SCAN+rVV10's adsorption energies of water and ammonia, with no vibrations, against 6 from thermal desorption off single faces of TiO2 and MgO: 24% off on average (our mark is 25%), and 5 are too large in size; the changes between them are 40% off (mark 50%), and 6 of 6 go the right way. This met our marks. r²SCAN+rVV10's surface energies with water, against 7 measured on powders: 62% off on average (our mark is 25%), and 0 are too large in size; the changes between them are 92% off (mark 50%), and 13 of 17 go the right way. This missed our marks. A search with twice the effort, from another seed, found a lower form, by over 0.02 J/m², in 3 of 34 films with an ending or moved ions that keep their phase. The largest gain was 0.09 J/m², or 8% of their mean surface energy. The records give the forms so found, but a film with no such start may have missed as much."], "members": [{"member": "1 × (NH3 taken up) on each face", "r²SCAN+rVV10": 0.828, "r²SCAN": 0.654, "PBEsol": 0.642, "LDA": 0.762, "one-shot HSE06": 0.64}, {"member": "3 × (NH3 taken up) on each face", "note": "Some of its molecules are on no cation, and its levels depend on how those are turned, so they aren't compared.", "r²SCAN+rVV10": 0.462, "r²SCAN": 0.38, "PBEsol": 0.358, "LDA": 0.296, "one-shot HSE06": 0.445}], "agreement": {"margin": 0.02, "all methods": {"on_each_member's_sign": {"agree": 2, "disagree": 0}, "on_each_pair's_order": {"agree": 1, "disagree": 0}}, "r²SCAN against r²SCAN+rVV10": {"on_each_member's_sign": {"agree": 2, "disagree": 0}, "on_each_pair's_order": {"agree": 1, "disagree": 0}, "mean_difference": -0.128, "mean_absolute_difference_as_percent_of_the_mean_size": 19.8, "mean_absolute_difference_in_changes_between_members_as_percent_of_their_mean_size": 25.1}, "PBEsol against r²SCAN+rVV10": {"on_each_member's_sign": {"agree": 2, "disagree": 0}, "on_each_pair's_order": {"agree": 1, "disagree": 0}, "mean_difference": -0.145, "mean_absolute_difference_as_percent_of_the_mean_size": 22.5, "mean_absolute_difference_in_changes_between_members_as_percent_of_their_mean_size": 22.4}, "LDA against r²SCAN+rVV10": {"on_each_member's_sign": {"agree": 2, "disagree": 0}, "on_each_pair's_order": {"agree": 1, "disagree": 0}, "mean_difference": -0.116, "mean_absolute_difference_as_percent_of_the_mean_size": 18.0, "mean_absolute_difference_in_changes_between_members_as_percent_of_their_mean_size": 27.3}, "one-shot HSE06 against r²SCAN+rVV10": {"on_each_member's_sign": {"agree": 2, "disagree": 0}, "on_each_pair's_order": {"agree": 1, "disagree": 0}, "mean_difference": -0.102, "mean_absolute_difference_as_percent_of_the_mean_size": 15.9, "mean_absolute_difference_in_changes_between_members_as_percent_of_their_mean_size": 46.7}}}, {"quantity": "the film's energy over the compound's usual crystal, against free NH3 at 0 K, in meV per cation", "methods_and_checks": ["Single points, in VASP unless another code is named, on r²SCAN+rVV10 structures that the learned potential PET-MAD searched, at 0 K with static nuclei. One-shot HSE06 is HSE06's energy and levels on r²SCAN+rVV10's orbitals, without self-consistency. r²SCAN+rVV10's adsorption energies of water, with no vibrations, against 10 heats measured on oxides' powders: 39% off on average (our mark is 25%), and 10 are too large in size; the changes between them are 59% off (mark 50%), and 26 of 33 go the right way. This missed our marks. r²SCAN+rVV10's adsorption energies of water and ammonia, with no vibrations, against 6 from thermal desorption off single faces of TiO2 and MgO: 24% off on average (our mark is 25%), and 5 are too large in size; the changes between them are 40% off (mark 50%), and 6 of 6 go the right way. This met our marks. r²SCAN+rVV10's surface energies with water, against 7 measured on powders: 62% off on average (our mark is 25%), and 0 are too large in size; the changes between them are 92% off (mark 50%), and 13 of 17 go the right way. This missed our marks. A search with twice the effort, from another seed, found a lower form, by over 0.02 J/m², in 3 of 34 films with an ending or moved ions that keep their phase. The largest gain was 0.09 J/m², or 8% of their mean surface energy. The records give the forms so found, but a film with no such start may have missed as much."], "members": [{"member": "1 × (NH3 taken up) on each face", "r²SCAN+rVV10": 263.6, "r²SCAN": 208.2, "PBEsol": 204.2, "LDA": 242.7, "one-shot HSE06": 203.9}, {"member": "3 × (NH3 taken up) on each face", "note": "Some of its molecules are on no cation, and its levels depend on how those are turned, so they aren't compared.", "r²SCAN+rVV10": 147.0, "r²SCAN": 120.9, "PBEsol": 113.9, "LDA": 94.2, "one-shot HSE06": 141.7}], "agreement": {"margin": 3.0, "all methods": {"on_each_member's_sign": {"agree": 2, "disagree": 0}, "on_each_pair's_order": {"agree": 1, "disagree": 0}}, "r²SCAN against r²SCAN+rVV10": {"on_each_member's_sign": {"agree": 2, "disagree": 0}, "on_each_pair's_order": {"agree": 1, "disagree": 0}, "mean_difference": -40.8, "mean_absolute_difference_as_percent_of_the_mean_size": 19.8, "mean_absolute_difference_in_changes_between_members_as_percent_of_their_mean_size": 25.1}, "PBEsol against r²SCAN+rVV10": {"on_each_member's_sign": {"agree": 2, "disagree": 0}, "on_each_pair's_order": {"agree": 1, "disagree": 0}, "mean_difference": -46.3, "mean_absolute_difference_as_percent_of_the_mean_size": 22.5, "mean_absolute_difference_in_changes_between_members_as_percent_of_their_mean_size": 22.6}, "LDA against r²SCAN+rVV10": {"on_each_member's_sign": {"agree": 2, "disagree": 0}, "on_each_pair's_order": {"agree": 1, "disagree": 0}, "mean_difference": -36.9, "mean_absolute_difference_as_percent_of_the_mean_size": 17.9, "mean_absolute_difference_in_changes_between_members_as_percent_of_their_mean_size": 27.4}, "one-shot HSE06 against r²SCAN+rVV10": {"on_each_member's_sign": {"agree": 2, "disagree": 0}, "on_each_pair's_order": {"agree": 1, "disagree": 0}, "mean_difference": -32.5, "mean_absolute_difference_as_percent_of_the_mean_size": 15.8, "mean_absolute_difference_in_changes_between_members_as_percent_of_their_mean_size": 46.7}}}, {"quantity": "the energy of the change from the bare film, against free NH3 at 0 K, in eV for each (NH3 taken up)", "methods_and_checks": ["Single points, in VASP unless another code is named, on r²SCAN+rVV10 structures that the learned potential PET-MAD searched, at 0 K with static nuclei. One-shot HSE06 is HSE06's energy and levels on r²SCAN+rVV10's orbitals, without self-consistency. r²SCAN+rVV10's adsorption energies of water, with no vibrations, against 10 heats measured on oxides' powders: 39% off on average (our mark is 25%), and 10 are too large in size; the changes between them are 59% off (mark 50%), and 26 of 33 go the right way. This missed our marks. r²SCAN+rVV10's adsorption energies of water and ammonia, with no vibrations, against 6 from thermal desorption off single faces of TiO2 and MgO: 24% off on average (our mark is 25%), and 5 are too large in size; the changes between them are 40% off (mark 50%), and 6 of 6 go the right way. This met our marks. r²SCAN+rVV10's surface energies with water, against 7 measured on powders: 62% off on average (our mark is 25%), and 0 are too large in size; the changes between them are 92% off (mark 50%), and 13 of 17 go the right way. This missed our marks. A search with twice the effort, from another seed, found a lower form, by over 0.02 J/m², in 3 of 34 films with an ending or moved ions that keep their phase. The largest gain was 0.09 J/m², or 8% of their mean surface energy. The records give the forms so found, but a film with no such start may have missed as much."], "members": [{"member": "1 × (NH3 taken up) on each face", "r²SCAN+rVV10": -0.724, "r²SCAN": -0.602, "PBEsol": -0.59, "LDA": -0.818, "one-shot HSE06": -0.518}, {"member": "3 × (NH3 taken up) on each face", "note": "Some of its molecules are on no cation, and its levels depend on how those are turned, so they aren't compared.", "r²SCAN+rVV10": -0.63, "r²SCAN": -0.491, "PBEsol": -0.498, "LDA": -0.768, "one-shot HSE06": -0.38}], "agreement": {"margin": 0.03, "all methods": {"on_each_member's_sign": {"agree": 2, "disagree": 0}, "on_each_pair's_order": {"agree": 1, "disagree": 0}}, "r²SCAN against r²SCAN+rVV10": {"on_each_member's_sign": {"agree": 2, "disagree": 0}, "on_each_pair's_order": {"agree": 1, "disagree": 0}, "mean_difference": 0.131, "mean_absolute_difference_as_percent_of_the_mean_size": 19.3, "mean_absolute_difference_in_changes_between_members_as_percent_of_their_mean_size": 18.1}, "PBEsol against r²SCAN+rVV10": {"on_each_member's_sign": {"agree": 2, "disagree": 0}, "on_each_pair's_order": {"agree": 1, "disagree": 0}, "mean_difference": 0.133, "mean_absolute_difference_as_percent_of_the_mean_size": 19.6, "mean_absolute_difference_in_changes_between_members_as_percent_of_their_mean_size": 2.1}, "LDA against r²SCAN+rVV10": {"on_each_member's_sign": {"agree": 2, "disagree": 0}, "on_each_pair's_order": {"agree": 1, "disagree": 0}, "mean_difference": -0.116, "mean_absolute_difference_as_percent_of_the_mean_size": 17.1, "mean_absolute_difference_in_changes_between_members_as_percent_of_their_mean_size": 46.8}, "one-shot HSE06 against r²SCAN+rVV10": {"on_each_member's_sign": {"agree": 2, "disagree": 0}, "on_each_pair's_order": {"agree": 1, "disagree": 0}, "mean_difference": 0.228, "mean_absolute_difference_as_percent_of_the_mean_size": 33.7, "mean_absolute_difference_in_changes_between_members_as_percent_of_their_mean_size": 46.8}}}, {"quantity": "the mean surface energy of its two faces, against free HF and H2O at 0 K, in J/m²", "methods_and_checks": ["Single points, in VASP unless another code is named, on r²SCAN+rVV10 structures that the learned potential PET-MAD searched, at 0 K with static nuclei. One-shot HSE06 is HSE06's energy and levels on r²SCAN+rVV10's orbitals, without self-consistency. It hasn't been checked against measurements. A search with twice the effort, from another seed, found a lower form, by over 0.02 J/m², in 3 of 34 films with an ending or moved ions that keep their phase. The largest gain was 0.09 J/m², or 8% of their mean surface energy. The records give the forms so found, but a film with no such start may have missed as much."], "members": [{"member": "1 × (O replaced by 2 F) on each face", "r²SCAN+rVV10": 0.525, "r²SCAN": 0.323, "PBEsol": 0.349, "LDA": 0.476, "one-shot HSE06": 0.271}, {"member": "3 × (O replaced by 2 F) on each face", "r²SCAN+rVV10": -0.408, "r²SCAN": -0.528, "PBEsol": -0.321, "LDA": -0.448, "one-shot HSE06": -0.39}], "agreement": {"margin": 0.02, "all methods": {"on_each_member's_sign": {"agree": 2, "disagree": 0}, "on_each_pair's_order": {"agree": 1, "disagree": 0}}, "r²SCAN against r²SCAN+rVV10": {"on_each_member's_sign": {"agree": 2, "disagree": 0}, "on_each_pair's_order": {"agree": 1, "disagree": 0}, "mean_difference": -0.161, "mean_absolute_difference_as_percent_of_the_mean_size": 34.5, "mean_absolute_difference_in_changes_between_members_as_percent_of_their_mean_size": 8.8}, "PBEsol against r²SCAN+rVV10": {"on_each_member's_sign": {"agree": 2, "disagree": 0}, "on_each_pair's_order": {"agree": 1, "disagree": 0}, "mean_difference": -0.0445, "mean_absolute_difference_as_percent_of_the_mean_size": 28.2, "mean_absolute_difference_in_changes_between_members_as_percent_of_their_mean_size": 28.2}, "LDA against r²SCAN+rVV10": {"on_each_member's_sign": {"agree": 2, "disagree": 0}, "on_each_pair's_order": {"agree": 1, "disagree": 0}, "mean_difference": -0.0445, "mean_absolute_difference_as_percent_of_the_mean_size": 9.5, "mean_absolute_difference_in_changes_between_members_as_percent_of_their_mean_size": 1.0}, "one-shot HSE06 against r²SCAN+rVV10": {"on_each_member's_sign": {"agree": 2, "disagree": 0}, "on_each_pair's_order": {"agree": 1, "disagree": 0}, "mean_difference": -0.118, "mean_absolute_difference_as_percent_of_the_mean_size": 29.2, "mean_absolute_difference_in_changes_between_members_as_percent_of_their_mean_size": 29.2}}}, {"quantity": "the film's energy over the compound's usual crystal, against free HF and H2O at 0 K, in meV per cation", "methods_and_checks": ["Single points, in VASP unless another code is named, on r²SCAN+rVV10 structures that the learned potential PET-MAD searched, at 0 K with static nuclei. One-shot HSE06 is HSE06's energy and levels on r²SCAN+rVV10's orbitals, without self-consistency. It hasn't been checked against measurements. A search with twice the effort, from another seed, found a lower form, by over 0.02 J/m², in 3 of 34 films with an ending or moved ions that keep their phase. The largest gain was 0.09 J/m², or 8% of their mean surface energy. The records give the forms so found, but a film with no such start may have missed as much."], "members": [{"member": "1 × (O replaced by 2 F) on each face", "r²SCAN+rVV10": 167.1, "r²SCAN": 102.9, "PBEsol": 111.0, "LDA": 151.5, "one-shot HSE06": 86.2}, {"member": "3 × (O replaced by 2 F) on each face", "r²SCAN+rVV10": -129.8, "r²SCAN": -168.1, "PBEsol": -102.2, "LDA": -142.7, "one-shot HSE06": -124.3}], "agreement": {"margin": 3.0, "all methods": {"on_each_member's_sign": {"agree": 2, "disagree": 0}, "on_each_pair's_order": {"agree": 1, "disagree": 0}}, "r²SCAN against r²SCAN+rVV10": {"on_each_member's_sign": {"agree": 2, "disagree": 0}, "on_each_pair's_order": {"agree": 1, "disagree": 0}, "mean_difference": -51.2, "mean_absolute_difference_as_percent_of_the_mean_size": 34.5, "mean_absolute_difference_in_changes_between_members_as_percent_of_their_mean_size": 8.7}, "PBEsol against r²SCAN+rVV10": {"on_each_member's_sign": {"agree": 2, "disagree": 0}, "on_each_pair's_order": {"agree": 1, "disagree": 0}, "mean_difference": -14.2, "mean_absolute_difference_as_percent_of_the_mean_size": 28.2, "mean_absolute_difference_in_changes_between_members_as_percent_of_their_mean_size": 28.2}, "LDA against r²SCAN+rVV10": {"on_each_member's_sign": {"agree": 2, "disagree": 0}, "on_each_pair's_order": {"agree": 1, "disagree": 0}, "mean_difference": -14.2, "mean_absolute_difference_as_percent_of_the_mean_size": 9.6, "mean_absolute_difference_in_changes_between_members_as_percent_of_their_mean_size": 0.9}, "one-shot HSE06 against r²SCAN+rVV10": {"on_each_member's_sign": {"agree": 2, "disagree": 0}, "on_each_pair's_order": {"agree": 1, "disagree": 0}, "mean_difference": -37.7, "mean_absolute_difference_as_percent_of_the_mean_size": 29.1, "mean_absolute_difference_in_changes_between_members_as_percent_of_their_mean_size": 29.1}}}, {"quantity": "the energy of the change from the bare film, against free HF and H2O at 0 K, in eV for each (O replaced by 2 F)", "methods_and_checks": ["Single points, in VASP unless another code is named, on r²SCAN+rVV10 structures that the learned potential PET-MAD searched, at 0 K with static nuclei. One-shot HSE06 is HSE06's energy and levels on r²SCAN+rVV10's orbitals, without self-consistency. It hasn't been checked against measurements. A search with twice the effort, from another seed, found a lower form, by over 0.02 J/m², in 3 of 34 films with an ending or moved ions that keep their phase. The largest gain was 0.09 J/m², or 8% of their mean surface energy. The records give the forms so found, but a film with no such start may have missed as much."], "members": [{"member": "1 × (O replaced by 2 F) on each face", "r²SCAN+rVV10": -1.689, "r²SCAN": -1.655, "PBEsol": -1.522, "LDA": -1.73, "one-shot HSE06": -1.695}, {"member": "3 × (O replaced by 2 F) on each face", "r²SCAN+rVV10": -1.552, "r²SCAN": -1.455, "PBEsol": -1.218, "LDA": -1.557, "one-shot HSE06": -1.266}], "agreement": {"margin": 0.03, "all methods": {"on_each_member's_sign": {"agree": 2, "disagree": 0}, "on_each_pair's_order": {"agree": 1, "disagree": 0}}, "r²SCAN against r²SCAN+rVV10": {"on_each_member's_sign": {"agree": 2, "disagree": 0}, "on_each_pair's_order": {"agree": 1, "disagree": 0}, "mean_difference": 0.0655, "mean_absolute_difference_as_percent_of_the_mean_size": 4.0, "mean_absolute_difference_in_changes_between_members_as_percent_of_their_mean_size": 46.0}, "PBEsol against r²SCAN+rVV10": {"on_each_member's_sign": {"agree": 2, "disagree": 0}, "on_each_pair's_order": {"agree": 1, "disagree": 0}, "mean_difference": 0.251, "mean_absolute_difference_as_percent_of_the_mean_size": 15.5, "mean_absolute_difference_in_changes_between_members_as_percent_of_their_mean_size": 121.9}, "LDA against r²SCAN+rVV10": {"on_each_member's_sign": {"agree": 2, "disagree": 0}, "on_each_pair's_order": {"agree": 1, "disagree": 0}, "mean_difference": -0.023, "mean_absolute_difference_as_percent_of_the_mean_size": 1.4, "mean_absolute_difference_in_changes_between_members_as_percent_of_their_mean_size": 26.3}, "one-shot HSE06 against r²SCAN+rVV10": {"on_each_member's_sign": {"agree": 2, "disagree": 0}, "on_each_pair's_order": {"agree": 1, "disagree": 0}, "mean_difference": 0.14, "mean_absolute_difference_as_percent_of_the_mean_size": 9.0, "mean_absolute_difference_in_changes_between_members_as_percent_of_their_mean_size": 213.1}}}, {"quantity": "the mean surface energy of its two faces, against free NH3 and H2O at 0 K, in J/m²", "methods_and_checks": ["Single points, in VASP unless another code is named, on r²SCAN+rVV10 structures that the learned potential PET-MAD searched, at 0 K with static nuclei. One-shot HSE06 is HSE06's energy and levels on r²SCAN+rVV10's orbitals, without self-consistency. It hasn't been checked against measurements. A search with twice the effort, from another seed, found a lower form, by over 0.02 J/m², in 3 of 34 films with an ending or moved ions that keep their phase. The largest gain was 0.09 J/m², or 8% of their mean surface energy. The records give the forms so found, but a film with no such start may have missed as much."], "members": [{"member": "3 × (O replaced by NH) on each face", "r²SCAN+rVV10": 2.329, "r²SCAN": 2.142, "PBEsol": 2.054, "LDA": 2.252, "one-shot HSE06": 2.026}, {"member": "1 × (3 O replaced by 2 N) on each face", "r²SCAN+rVV10": 2.869, "r²SCAN": 2.625, "PBEsol": 2.441, "LDA": 2.748, "one-shot HSE06": 2.424}], "agreement": {"margin": 0.02, "all methods": {"on_each_member's_sign": {"agree": 2, "disagree": 0}, "on_each_pair's_order": {"agree": 1, "disagree": 0}}, "r²SCAN against r²SCAN+rVV10": {"on_each_member's_sign": {"agree": 2, "disagree": 0}, "on_each_pair's_order": {"agree": 1, "disagree": 0}, "mean_difference": -0.216, "mean_absolute_difference_as_percent_of_the_mean_size": 8.3, "mean_absolute_difference_in_changes_between_members_as_percent_of_their_mean_size": 10.6}, "PBEsol against r²SCAN+rVV10": {"on_each_member's_sign": {"agree": 2, "disagree": 0}, "on_each_pair's_order": {"agree": 1, "disagree": 0}, "mean_difference": -0.352, "mean_absolute_difference_as_percent_of_the_mean_size": 13.5, "mean_absolute_difference_in_changes_between_members_as_percent_of_their_mean_size": 28.3}, "LDA against r²SCAN+rVV10": {"on_each_member's_sign": {"agree": 2, "disagree": 0}, "on_each_pair's_order": {"agree": 1, "disagree": 0}, "mean_difference": -0.099, "mean_absolute_difference_as_percent_of_the_mean_size": 3.8, "mean_absolute_difference_in_changes_between_members_as_percent_of_their_mean_size": 8.1}, "one-shot HSE06 against r²SCAN+rVV10": {"on_each_member's_sign": {"agree": 2, "disagree": 0}, "on_each_pair's_order": {"agree": 1, "disagree": 0}, "mean_difference": -0.374, "mean_absolute_difference_as_percent_of_the_mean_size": 14.4, "mean_absolute_difference_in_changes_between_members_as_percent_of_their_mean_size": 26.3}}}, {"quantity": "the film's energy over the compound's usual crystal, against free NH3 and H2O at 0 K, in meV per cation", "methods_and_checks": ["Single points, in VASP unless another code is named, on r²SCAN+rVV10 structures that the learned potential PET-MAD searched, at 0 K with static nuclei. One-shot HSE06 is HSE06's energy and levels on r²SCAN+rVV10's orbitals, without self-consistency. It hasn't been checked against measurements. A search with twice the effort, from another seed, found a lower form, by over 0.02 J/m², in 3 of 34 films with an ending or moved ions that keep their phase. The largest gain was 0.09 J/m², or 8% of their mean surface energy. The records give the forms so found, but a film with no such start may have missed as much."], "members": [{"member": "3 × (O replaced by NH) on each face", "r²SCAN+rVV10": 741.6, "r²SCAN": 682.0, "PBEsol": 654.0, "LDA": 717.1, "one-shot HSE06": 645.2}, {"member": "1 × (3 O replaced by 2 N) on each face", "r²SCAN+rVV10": 913.3, "r²SCAN": 835.6, "PBEsol": 777.1, "LDA": 874.8, "one-shot HSE06": 771.6}], "agreement": {"margin": 3.0, "all methods": {"on_each_member's_sign": {"agree": 2, "disagree": 0}, "on_each_pair's_order": {"agree": 1, "disagree": 0}}, "r²SCAN against r²SCAN+rVV10": {"on_each_member's_sign": {"agree": 2, "disagree": 0}, "on_each_pair's_order": {"agree": 1, "disagree": 0}, "mean_difference": -68.6, "mean_absolute_difference_as_percent_of_the_mean_size": 8.3, "mean_absolute_difference_in_changes_between_members_as_percent_of_their_mean_size": 10.5}, "PBEsol against r²SCAN+rVV10": {"on_each_member's_sign": {"agree": 2, "disagree": 0}, "on_each_pair's_order": {"agree": 1, "disagree": 0}, "mean_difference": -112.0, "mean_absolute_difference_as_percent_of_the_mean_size": 13.5, "mean_absolute_difference_in_changes_between_members_as_percent_of_their_mean_size": 28.3}, "LDA against r²SCAN+rVV10": {"on_each_member's_sign": {"agree": 2, "disagree": 0}, "on_each_pair's_order": {"agree": 1, "disagree": 0}, "mean_difference": -31.5, "mean_absolute_difference_as_percent_of_the_mean_size": 3.8, "mean_absolute_difference_in_changes_between_members_as_percent_of_their_mean_size": 8.2}, "one-shot HSE06 against r²SCAN+rVV10": {"on_each_member's_sign": {"agree": 2, "disagree": 0}, "on_each_pair's_order": {"agree": 1, "disagree": 0}, "mean_difference": -119.0, "mean_absolute_difference_as_percent_of_the_mean_size": 14.4, "mean_absolute_difference_in_changes_between_members_as_percent_of_their_mean_size": 26.4}}}]}